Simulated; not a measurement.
{"formula": "BaNi2P4", "space_group": "I4/mmm", "property": "shifts of the vibrations at Γ with pressure", "method": {"name": "harmonic modes at Γ, from force constants by perturbation theory in r²SCAN, in cells with 2% less and more volume, with the shape and atoms relaxed", "program": "The DFT code, with our own scripts for the modes and their slopes", "known_error": "In our only test on a metal, Sb, the slope was nearly twice the measured one, while in 14 insulators without moments, half of 62 measured slopes, all under 10 cm⁻¹ per GPa, were met within 0.4."}, "notes": ["A Grüneisen parameter is −d ln ν/d ln V, and a slope is that times the frequency over the bulk modulus, both at zero pressure and 0 K.", "In our tests, two codes' Grüneisen parameters differed by up to 0.15 for lines above 170 cm⁻¹, and mostly by up to 0.4 for those from 90 to 150, and none under 90 was compared. For a line near 90 cm⁻¹ that pressure softens fast, they were −5.9 and −4.4.", "In our tests on 20 non-magnetic metals in r²SCAN, 1.5 times the k-points along each axis changed the highest line's Grüneisen parameter by 3% or less in 18, and by 10 and 14% in the other two.", "The k-points can move a metal's low modes far: in our tests a denser mesh raised one by half in one metal, and made a large imaginary one real in another.", "Wavevectors q are in the reciprocal axes of the conventional cell."], "caution": "Some of these results are doubtful; see the notes after them.", "structure": {"cell": {"a": 6.538, "c": 5.744}, "sites": [["Ba", "2a", 0, 0, 0], ["Ni", "4d", 0, 0.5, 0.25], ["P", "8j", 0.257, 0.5, 0]], "relaxed_in": "r²SCAN", "starting_structure": "a calculated one from the Materials Project"}, "values": {"highest_mode_slope_cm-1_per_GPa": 8.9, "highest_mode_gruneisen_parameter": 2.09, "least_gruneisen_parameter_of_modes_from_50_cm-1": -0.5, "modes": [{"frequency_cm-1": 67, "symmetry": "B1g", "allowed_in": "Raman", "gruneisen_parameter": 7.6, "slope_cm-1_per_GPa": 4.8, "kinetic_energy_and_motion": "Ni 88%"}, {"frequency_cm-1": 95, "symmetry": "Eu", "allowed_in": "infrared", "gruneisen_parameter": 2.2, "slope_cm-1_per_GPa": 1.9, "kinetic_energy_and_motion": "Ba 64%, Ni 18%, P 18%"}, {"frequency_cm-1": 146, "symmetry": "A2u", "allowed_in": "infrared", "gruneisen_parameter": 2.2, "slope_cm-1_per_GPa": 2.9, "kinetic_energy_and_motion": "Ba 61%, Ni 32%"}, {"frequency_cm-1": 165, "symmetry": "Eg", "allowed_in": "Raman", "gruneisen_parameter": 0.6, "slope_cm-1_per_GPa": 0.9, "kinetic_energy_and_motion": "Ni 78%, P 22%"}, {"frequency_cm-1": 169, "symmetry": "A2g", "allowed_in": "neither Raman nor infrared", "gruneisen_parameter": -0.5, "slope_cm-1_per_GPa": -0.7, "kinetic_energy_and_motion": "P 100%"}, {"frequency_cm-1": 284, "symmetry": "Eu", "allowed_in": "infrared", "gruneisen_parameter": 1.67, "slope_cm-1_per_GPa": 4.4, "kinetic_energy_and_motion": "Ni 50%, P 50%; stretches Ni–P"}, {"frequency_cm-1": 284, "symmetry": "Eg", "allowed_in": "Raman", "gruneisen_parameter": 1.96, "slope_cm-1_per_GPa": 5.2, "kinetic_energy_and_motion": "P 78%, Ni 22%; stretches Ni–P"}, {"frequency_cm-1": 297, "symmetry": "A2u", "allowed_in": "infrared", "gruneisen_parameter": 2.12, "slope_cm-1_per_GPa": 5.9, "kinetic_energy_and_motion": "P 60%, Ni 37%; stretches Ni–P"}, {"frequency_cm-1": 338, "symmetry": "B2g", "allowed_in": "Raman", "gruneisen_parameter": 2.09, "slope_cm-1_per_GPa": 6.6, "kinetic_energy_and_motion": "P 100%; stretches P–P"}, {"frequency_cm-1": 340, "symmetry": "B2u", "allowed_in": "neither Raman nor infrared", "gruneisen_parameter": 0.93, "slope_cm-1_per_GPa": 2.9, "kinetic_energy_and_motion": "P 100%; stretches Ni–P"}, {"frequency_cm-1": 368, "symmetry": "B1g", "allowed_in": "Raman", "gruneisen_parameter": 1.63, "slope_cm-1_per_GPa": 5.6, "kinetic_energy_and_motion": "P 88%; stretches Ni–P"}, {"frequency_cm-1": 409, "symmetry": "Eu", "allowed_in": "infrared", "gruneisen_parameter": 1.9, "slope_cm-1_per_GPa": 7.2, "kinetic_energy_and_motion": "P 100%; stretches P–P"}, {"frequency_cm-1": 459, "symmetry": "A1g", "allowed_in": "Raman", "gruneisen_parameter": 2.09, "slope_cm-1_per_GPa": 8.9, "kinetic_energy_and_motion": "P 100%; stretches P–P and Ni–P"}], "bulk_modulus_GPa": 107, "percent_change_of_axes_for_1_percent_of_volume": {"a": 0.31, "c": 0.37}}, "ground_state": {"method": "r²SCAN", "program": "dft", "energy_above_hull_meV_per_atom": 0, "magnetic_order": "none"}, "notes_on_the_results": {"notes": ["If it's really a metal, free electrons largely hide the infrared lines.", "Its harmonic spectrum, by frozen waves, leaves it unsettled whether any mode is imaginary. The lowest came out at 13i cm⁻¹ at q = (1/8, 1/8, 0)."]}, "run_times": {"this_property": ["r²SCAN relaxation in a fixed cell, 5 runs (7 atoms, 9×9×9 k-mesh): from 6 s (2 steps) to 9 s (3 steps) on 16 vCPUs (AMD EPYC), summing to 38 s.", "r²SCAN DFPT Γ-point phonons with their ground state, 3 runs (7 atoms, 9×9×9 k-mesh): 3.9 to 5.2 min each on 16 vCPUs (AMD EPYC), summing to 14 min.", "Together these used 3.9 vCPU-hours."]}}